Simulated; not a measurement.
{"formula": "WMo2", "space_group": "P-3m1", "property": "Bader charges", "method": {"name": "r²SCAN, with Bader's analysis of the density", "program": "our DFT code", "known_error": "In our tests on over 100 crystals, our DFT code's and VASP's mean charges of an element differed by 0.01 e in the median, and by about 0.3 e at most, in perchlorates, where our DFT code's match a calculation with all the electrons."}, "notes": ["A Bader charge is not an oxidation state: in a salt it's usually smaller, and in an alloy it also counts how the atoms share the space.", "Our own script averages the atoms' charges, and gives any maximum of the density on a bond between two like atoms of a non-metal or metalloid to those atoms.", "Electrons between the atoms, as in an electride, count as an atom's unless the density has a maximum there.", "The values leave out spin–orbit coupling."], "values": {"mean_charges_e": {"W": -0.17, "Mo": 0.09}, "mean_basin_volumes_Å3": {"W": 16.8, "Mo": 15.2}}, "structure": {"cell": {"a": 4.464, "c": 2.734}, "sites": [["W", "1a", 0, 0, 0], ["Mo", "2d", "1/3", "2/3", 0.3354]], "relaxed_in": "r²SCAN", "starting_structure": "a calculated one from the Alexandria database"}, "ground_state": {"method": "r²SCAN", "program": "our DFT code", "energy_above_hull_meV_per_atom": 5, "magnetic_order": "none"}, "run_times": {"this_property": ["Our DFT code, r²SCAN single point with Bader charges (3 atoms, 4,608 k-points): 17 s on 4 vCPUs (AMD EPYC)."]}}